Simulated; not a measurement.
{"formula": "Mg2V2O7", "space_group": "P2_1/c", "property": "point defect", "of": {"defect": "Li on Mg's site", "site": ["Mg", "4e", 0.3077, 0.1105, 0.1811]}, "method": {"name": "r²SCAN supercell at one k-point, searched from several starting structures in PBEsol, relaxed in VASP, given its energies by single points in our DFT code, corrected for its size, and set against HSE06's band edges", "program": "VASP 6.6.1 for the supercells' structures, with our DFT code for their energies, our DFT code for the band edges and the permittivity, and pydefect 0.10.1 for the correction", "known_error": "Twenty-four acceptors' levels were 0.26 eV from measured ones on average, and mostly too deep, and localised holes were up to 0.8 eV too deep; formation energies were 0.5 eV off for Schottky and Frenkel pairs, nearly all in halides, and a like calculation of neutral oxygen vacancies was 0.8 eV off. All those tests but the oxygen vacancies' had VASP's energies for the supercells, and not our DFT code's. The cells weren't relaxed again in our DFT code, which would usually change the energies only slightly. A capture's relaxation and emission peak are more sensitive to that."}, "notes": ["This Li has no valence electron left to give once the defect's charge is −1, so at +1 the further holes are on the host's atoms. Only the nearest neighbours are listed, so longer bonds may be left out. In such a compound of V, HSE06's gap may be too wide as well as too narrow, and the levels' depths err with it. The edges' error also passes into the formation energies of charged states, and of those with a shallow or localised carrier.", "The remaining notes are on the crystal's structure and ground state.", "In our tests on thirteen oxides of pentavalent V, the gap in r²SCAN was from 13% narrower than the measured one to 30% wider, and more often wider."], "caution": "Some of these results are doubtful; see the notes after them.", "structure": {"cell": {"a": 6.602, "b": 8.388, "c": 9.457, "beta": 100.71}, "sites": [["Mg", "4e", 0.1469, 0.1215, 0.4637], ["Mg", "4e", 0.3077, 0.1105, 0.1811], ["V", "4e", 0.1931, 0.02, 0.8143], ["V", "4e", 0.3595, 0.7419, 0.0308], ["O", "4e", 0.0288, 0.0781, 0.2472], ["O", "4e", 0.149, 0.6216, 0.9956], ["O", "4e", 0.1718, 0.1309, 0.9598], ["O", "4e", 0.2519, 0.1406, 0.6845], ["O", "4e", 0.3226, 0.6278, 0.652], ["O", "4e", 0.3917, 0.6297, 0.3767], ["O", "4e", 0.4295, 0.1307, 0.399]], "relaxed_in": "r²SCAN", "starting_structure": "a measured one from the Crystallography Open Database"}, "values": {"host_band_gap_eV": 4.78, "stable_charges": null, "transition_levels": [{"charges": "+1/0", "above_valence_band_eV": null, "below_conduction_band_eV": null}, {"charges": "0/-1", "above_valence_band_eV": null, "below_conduction_band_eV": null}], "formation_energy_with_fermi_level_at_valence_band_top_eV": {"+1": null, "0": 1.93, "-1": 3.11}, "formation_energy_with_fermi_level_in_mid_gap_eV": 0.72, "growth_for_these_energies": {"favours_the_defect": "most", "chemical_potentials_from_elements_at_0_K_eV": {"Li": -3.33, "Mg": -5.42}, "in_equilibrium_with": ["O₂ gas at 1000 K and 1 bar", "solid MgV₂O₆ (structure by analogy)", "solid Li₃VO₄ from the Materials Project"]}, "unpaired_electrons": {"+1": null, "0": 1, "-1": 0}, "capture_of_a_carrier": {"charge_before": 0, "captures": "electron", "zero_phonon_line_eV": 3.6, "relaxation_energy_eV": 0.81, "mean_phonon_energy_meV": 79, "huang_rhys_factor": 10.3, "classical_barrier_to_nonradiative_capture_eV": 2.38, "emission_peak_if_radiative_eV": 2.79, "emission_width_at_300_K_eV": 0.63}}, "ground_state": {"method": "r²SCAN", "program": "our DFT code", "energy_above_hull_meV_per_atom": 0, "magnetic_order": "none"}, "notes_on_the_results": {"notes": ["Charges from +3 to −1 were calculated, in a supercell of 88 atoms whose images lie 10.5 Å apart. There, at one mean-value k-point, away from Γ, VASP relaxed 15 defect structures with PBEsol, and then, with r²SCAN, the best at each charge that the defect held. A relaxation stops, often at its first step in the second functional, once it is predicted to gain under 4 meV more in the first or 8 meV in the second, and that gain is counted. One that runs out of steps may have up to 50 meV left. The size correction (after Kumagai and Oba) uses a static permittivity of 7.2 to 9.2 by axis. Of two sites it is on the one that is lowest at a charge of −1, by 0.03 eV in PBEsol. Its other charges were started only there, and on another site its levels may differ.", "Aligned by the mean electrostatic potential, HSE06's valence-band top lies 0.71 eV below r²SCAN's, and its conduction-band bottom 0.55 eV above r²SCAN's, whose gap is 3.52 eV with the supercell's settings. Unless it is said below, a deep level stays put while those edges move, so its depth changes by that edge's shift.", "The formation energies and levels are from single points in our DFT code with r²SCAN, at the same k-point, on the structures that VASP relaxed: the perfect cell's and the defect's at charges of +1, 0 and −1, and also as the trapped hole distorts it. The elements' energies are our DFT code's too, as the chemical potentials are. The structures, the spins, the orbitals that decide which states count and the relaxation that follows a capture are VASP's. So are r²SCAN's own gap and band edges above, and the energy by which the perfect crystal traps a carrier, which therefore compares only roughly with the energies here.", "The level (+1/0) isn't settled, since if the localised hole comes out too deep, it comes out too near the valence band. At the level (0/−1) the hole is localised on a single O (one with 1 Li, 1 Mg and 1 V neighbours). Its energy is taken from the orbital that it empties, in the distorted cell with that orbital filled, since r²SCAN would spread it out, and moves with the valence-band top from r²SCAN to HSE06.", "At a charge of −1, it has 6 O at 1.99 to 2.27 Å, where Mg had 6 O at 2.02 to 2.16 Å. At a charge of +1, it has 5 O at 1.94 to 2.20 Å, where Mg had 6 O at 2.02 to 2.16 Å (of which 1 O is now 2.58 Å away), and lies 0.5 Å off the site, and 2 O atoms have moved 0.6 to 0.8 Å off their sites, and two O have formed a bond of 1.43 Å. At a charge of 0 the defect has the localised hole. 62% of its orbital is on one O, with 15% on another O nearby. The first O's bond to V, of 1.69 Å, lengthens by 0.08 Å, its bond to Mg, of 2.03 Å, lengthens by 0.09 Å, and its bond to Li, of 2.13 Å, lengthens by 0.22 Å.", "At a charge of 0 the defect can capture an electron from the conduction-band bottom, which frees 3.60 eV. The atoms then move, by 1.6 amu^½ Å in mass-weighted distance, and give 0.81 eV to phonons, so the emission peaks at 2.79 eV. Of that relaxation, 0.27 eV is the correction for the cell's size, mostly for the ions' polarisation beyond it. The motion and its forces are only those within the cell. By the forces that set off that motion, the phonons' mean energy is 79 meV, and so the Huang–Rhys factor is 10. That makes the band 0.60 eV wide at half its height in the cold, and 0.63 eV at 300 K. The two states' parabolas cross 2.4 eV up, which is the classical barrier to capture without light. Any error in HSE06's gap passes into these energies. Stiff modes rule the phonons' mean energy, so the Huang–Rhys factor is a lower bound. The electron is taken from its band's edge, though by this method it first traps itself in this crystal, by 0.86 eV, which would lower the zero-phonon line by as much. In our tests in GaN, this method's emission peaks were 0.15 to 0.9 eV too low.", "By this method a hole also traps itself in the perfect crystal, by 0.53 eV, so no more than the rest of its depth binds it to the defect.", "O₂ is taken as no richer than at 1000 K and 1 bar, and all else is at 0 K. With the Fermi level less than 1.67 eV below the conduction-band bottom its energy is below zero, so it would form until it had pushed the Fermi level back.", "With two or more holes, this defect may have a lower structure than the search found, since two O atoms can then bond, and not every pair was tried. So the values that this is likeliest to change aren't given, and the others are for the structures that were found."]}, "run_times": {"this_property": ["Our DFT code, r²SCAN single point (44 atoms, 24 k-points): 8 s on 16 vCPUs (AMD EPYC).", "Our DFT code, HSE06 single point with band energies (44 atoms, 12 k-points, bands at 3 k-points): 3.8 min on 16 vCPUs (AMD EPYC).", "Our DFT code, r²SCAN single point with band energies (44 atoms, 36 k-points, bands at 4 k-points): 12 s on 16 vCPUs (AMD EPYC).", "Our DFT code, r²SCAN DFPT Γ-point phonons, permittivity and Born charges with their ground state (44 atoms, 24 k-points, further k-points of its own for the field's response): 3.5 min on 16 vCPUs (AMD EPYC).", "pydefect, finite-size charge corrections, 24 runs: 2 to 4 s each on 4 vCPUs (AMD EPYC), summing to 67 s.", "Our DFT code, r²SCAN single point, 5 runs (88 atoms, 1 k-point): from 23 s (charged cell) to 3.3 min (spin-polarised) on 4 vCPUs (Intel Xeon), summing to 5.2 min.", "Our DFT code, r²SCAN single point with band energies (44 atoms, 36 k-points, bands at 12 k-points): 39 s on 4 vCPUs (Intel Xeon).", "Its runs, timed or not, include those on the perfect crystal, and any on an element, but not those behind its hull of competing phases."]}}